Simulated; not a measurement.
{"formula": "SnS", "space_group": "Pnma", "property": "phonon spectrum", "method": {"name": "harmonic phonons by finite displacements in r²SCAN+rVV10", "program": "The DFT code for the forces and phonopy 4.13 for the interpolation, with our own scripts for the force constants and sums", "known_error": "In our tests of r²SCAN on insulators without moments, the highest optical frequency at Γ, without any longitudinal shift, was typically 1.3% from the measured one (91 crystals) and the entropy at 298 K 1.2% (62), with nine in ten within about 6 and 4%, but one soft polar mode was 30% too low."}, "notes": ["The force constants are from frozen waves at 8 distinct wavevectors, on a superlattice that is at least 7 Å across.", "The LO–TO splitting is from Born charges and ε∞ found by perturbation theory with r²SCAN.", "The sums over the modes are given whether or not the crystal survives to each temperature, and leave out anharmonicity and thermal expansion.", "An instability between the calculated wavevectors could be missed, as could a weak one to a uniform strain.", "The Debye temperature is that of a Debye spectrum with the same mean frequency, and can lie far from the usual one, which rests on the sound waves.", "The dispersion's lines are in the reciprocal axes of the conventional cell, and run from Γ up to the wave that doubles the primitive cell. A point with * is interpolated, which is least sure for the lowest branches, and can make a real mode imaginary. At ζ = 0 the longitudinal modes have their shift for that direction. On a superlattice under 10 Å across, a low mode with * can be off by half or more, as one was in our test of HfVGe.", "Wavevectors q are in the reciprocal axes of the conventional cell.", "The values leave out spin–orbit coupling.", "The remaining notes are on the crystal's structure and ground state.", "A crystal with this formula and space group has been made, but this one began from another, predicted structure, and needn't have the same arrangement of atoms."], "caution": "Some of these results are doubtful; see the notes after them.", "structure": {"cell": {"a": 8.415, "b": 3.935, "c": 5.91}, "sites": [["Sn", "4c", 0.119, 0.25, 0.1781], ["S", "4c", 0.1735, 0.25, 0.618]], "relaxed_in": "r²SCAN+rVV10", "starting_structure": "a calculated one from the Alexandria database"}, "values": {"has_imaginary_modes": false, "highest_frequency_cm-1": 285, "optical_frequencies_at_gamma_cm-1": [51, 54, 62, 64, 69, 81, 85, 96, 111, 165, 177, 192, 196, 204, 205, 211, 223, 226, 232, 243, 285], "frequencies_at_zone_boundary_cm-1": {"q = (1/2, 0, 0)": [37, 37, 39, 39, 49, 49, 64, 64, 89, 89, 100, 100, 186, 186, 191, 191, 201, 201, 230, 230, 234, 234, 283, 283], "q = (0, 0, 1/2)": [48, 48, 49, 49, 54, 54, 62, 62, 93, 93, 107, 107, 179, 179, 210, 210, 212, 212, 228, 228, 249, 249, 274, 274], "q = (1/2, 0, 1/2)": [49, 49, 50, 50, 52, 52, 61, 61, 98, 98, 102, 102, 193, 193, 203, 203, 219, 219, 224, 224, 253, 253, 273, 273], "q = (0, 1/2, 1/2)": [59, 59, 63, 63, 77, 77, 84, 84, 95, 95, 124, 124, 178, 178, 188, 188, 210, 210, 222, 222, 243, 243, 267, 267], "q = (1/2, 1/2, 1/2)": [62, 62, 62, 62, 77, 77, 77, 77, 111, 111, 111, 111, 194, 194, 194, 194, 215, 215, 215, 215, 255, 255, 255, 255], "q = (0, 1/2, 0)": [64, 64, 66, 66, 69, 69, 77, 77, 101, 101, 105, 105, 166, 166, 207, 207, 215, 215, 216, 216, 220, 220, 252, 252], "q = (1/2, 1/2, 0)": [67, 67, 67, 67, 76, 76, 76, 76, 99, 99, 99, 99, 205, 205, 205, 205, 216, 216, 216, 216, 232, 232, 232, 232]}, "dispersion_cm-1": {"(ζ, 0, 0)": {"ζ = 0": [0, 0, 0, 51, 53, 62, 64, 69, 81, 85, 96, 111, 165, 177, 192, 196, 204, 211, 223, 223, 232, 243, 279, 285], "ζ = 1/8*": [11, 12, 13, 50, 52, 62, 64, 68, 81, 87, 96, 110, 167, 178, 193, 195, 204, 210, 224, 224, 232, 242, 279, 285], "ζ = 1/4*": [21, 23, 25, 49, 49, 63, 64, 64, 83, 90, 94, 107, 174, 179, 193, 195, 202, 207, 226, 227, 232, 240, 280, 285], "ζ = 3/8*": [30, 32, 36, 45, 45, 57, 63, 64, 86, 92, 95, 104, 182, 182, 189, 198, 198, 204, 228, 230, 231, 238, 282, 284], "ζ = 1/2": [37, 37, 39, 39, 49, 49, 64, 64, 89, 89, 100, 100, 186, 186, 191, 191, 201, 201, 230, 230, 234, 234, 283, 283]}, "(0, ζ, 0)": {"ζ = 0": [0, 0, 0, 51, 53, 62, 64, 69, 81, 85, 96, 111, 177, 192, 196, 204, 205, 211, 223, 226, 232, 243, 261, 285], "ζ = 1/8*": [12, 22, 43, 53, 61, 61, 73, 73, 83, 84, 92, 107, 179, 196, 198, 205, 210, 211, 222, 225, 226, 240, 261, 273], "ζ = 1/4*": [36, 39, 50, 57, 72, 77, 82, 87, 87, 88, 88, 100, 186, 196, 203, 205, 206, 217, 221, 221, 226, 228, 246, 261], "ζ = 3/8*": [47, 53, 57, 62, 78, 78, 83, 83, 89, 99, 100, 105, 171, 191, 199, 207, 210, 213, 214, 221, 221, 228, 241, 259], "ζ = 1/2": [64, 64, 66, 66, 69, 69, 77, 77, 101, 101, 105, 105, 166, 166, 207, 207, 215, 215, 216, 216, 220, 220, 252, 252]}, "(0, 0, ζ)": {"ζ = 0": [0, 0, 0, 51, 53, 62, 64, 69, 81, 85, 98, 111, 165, 192, 196, 204, 205, 211, 223, 226, 226, 243, 277, 285], "ζ = 1/8*": [15, 15, 24, 53, 54, 61, 61, 64, 81, 93, 96, 110, 166, 191, 200, 206, 206, 211, 219, 228, 232, 243, 276, 284], "ζ = 1/4*": [29, 29, 43, 52, 57, 59, 59, 64, 79, 97, 103, 107, 169, 187, 207, 208, 209, 212, 216, 231, 240, 243, 275, 281], "ζ = 3/8*": [41, 41, 48, 48, 55, 59, 61, 64, 82, 101, 102, 109, 174, 183, 208, 211, 211, 212, 221, 232, 246, 246, 274, 277], "ζ = 1/2": [48, 48, 49, 49, 54, 54, 62, 62, 93, 93, 107, 107, 179, 179, 210, 210, 212, 212, 228, 228, 249, 249, 274, 274]}}, "density_of_states": {"bin_width_cm-1": 20, "percent_of_modes": [0, 4, 12, 11, 14, 8, 0, 0, 1, 10, 16, 11, 8, 5, 0]}, "mean_frequency_cm-1": 147, "mean_frequency_by_element_cm-1": {"Sn": 93, "S": 202}, "debye_temperature_of_the_mean_frequency_K": 283, "widest_gap_cm-1": 41, "branch_groups": [{"branches": 12, "range_cm-1": [0, 124], "kinetic_energy_percent": {"Sn": 87, "S": 13}}, {"branches": 12, "range_cm-1": [165, 285], "kinetic_energy_percent": {"S": 87, "Sn": 13}}], "zero_point_energy_meV_per_atom": 27.4, "vibrational_free_energy_meV_per_atom": {"50 K": 26, "100 K": 21, "200 K": -3, "298 K": -38, "600 K": -188, "1000 K": -447}, "vibrational_entropy_J_per_K_mol_atoms": {"50 K": 6.3, "100 K": 15.5, "200 K": 29.4, "298 K": 38.6, "600 K": 55.5, "1000 K": 68.2}, "isochoric_heat_capacity_J_per_K_mol_atoms": {"50 K": 9.6, "100 K": 17.0, "200 K": 22.3, "298 K": 23.7, "600 K": 24.6, "1000 K": 24.8}, "isochoric_specific_heat_at_298_K_J_per_g_K": 0.314, "mean_on_site_force_constant_N_per_m": {"Sn": 81, "S": 83}, "rms_displacement_along_one_axis_at_298_K_Å": {"Sn": 0.125, "S": 0.118}, "rms_displacement_along_one_axis_at_0_K_Å": {"Sn": 0.045, "S": 0.056}, "rms_displacement_by_axis_at_298_K_Å": {"Sn": {"a": 0.137, "b": 0.114, "c": 0.124}, "S": {"a": 0.141, "b": 0.104, "c": 0.106}}}, "measured": ["Measured: Debye temperature 300 K (orthorhombic layer, calorimetric, three-dimensional Debye fit over narrow temperature range).", "Measured: Debye temperature 190 K (effective lattice temperature seen by Sn, high-temperature region, 119Sn Mössbauer recoil-free fraction).", "Measured: heat capacity 49.3 J/(mol K) (B29, 298.15 K).", "Measured: heat capacity 11.8 cal/(mol K), or 24.7 J/(K·mol of atoms) (298 K).", "Measured: heat capacity 49.25 J/(mol K) (298 K).", "Measured: standard entropy 77 J/(mol K) (orthorhombic, 298 K).", "Measured: standard entropy 77 J/(mol K) (B29, 298.15 K).", "Measured: standard entropy 77 J/(mol K) (298 K, marked uncertain)."], "ground_state": {"method": "r²SCAN+rVV10", "program": "dft", "energy_above_hull_meV_per_atom": 11, "magnetic_order": "none"}, "notes_on_the_results": {"notes": ["The optical frequencies at Γ are without the shift of the longitudinal modes, which takes none above the highest.", "The zone's boundary is listed only where a wave doubles the cell. The softest mode there has 84% of its kinetic energy on Sn and 16% on S, and moves the atoms mostly along c. Sn moves furthest.", "The displacements are rough, since they rest on long waves that slide layers, chains or molecules past one another.", "The remaining notes are on the crystal's structure and ground state.", "The crystal lies 11 meV per atom above another structure of this formula, a measured one (COD 8104281) in space group Pnma too but with its atoms arranged differently.", "In r²SCAN+rVV10, a gap as narrow as this crystal's is often half the real one, or less."]}, "run_times": {"this_property": ["r²SCAN+rVV10 single point (8 atoms, 288 k-points): 15 s on 4 vCPUs (AMD EPYC).", "r²SCAN+rVV10 single point, 32 runs: from 9 s (8 atoms, 288 k-points) to 26 s (16 atoms, 144 k-points) on 16 vCPUs, summing to 10 min.", "r²SCAN DFPT permittivity and Born charges with their ground state (8 atoms, 120 k-points, 528-point k-mesh for the density and further k-points of its own for the field's response): 47 s on 16 vCPUs (AMD EPYC).", "phonopy, phonon spectrum and thermal properties from given force constants (8 atoms): 1 s on 4 vCPUs (AMD EPYC).", "phonopy, phonon density of states from given force constants (8 atoms): 1 s on 4 vCPUs (AMD EPYC).", "phonopy, phonon dispersion from given force constants (8 atoms): 1 s on 4 vCPUs (AMD EPYC).", "Together these used 2.9 vCPU-hours."]}}